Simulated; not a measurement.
{"formula": "Zn3(VO)2(PO4)4", "space_group": "Fmm2", "property": "electric field gradients and quadrupole couplings", "method": {"name": "r²SCAN", "program": "dft", "known_error": "In our tests on 74 crystals, 83 quadrupole couplings of various elements lay typically 10% from the measured ones, and within 25% four times in five, though small ones can be far off."}, "notes": ["The gradients are for atoms at rest. Vzz is the tensor's principal value of largest size. A coupling is the size of eQVzz/h, for the isotope's tabulated quadrupole moment Q (Stone, IAEA, INDC(NDS)-0833, 2021). A site's number counts its element's sites in the structure's order.", "The remaining notes are on the crystal's structure and ground state.", "The gap in r²SCAN is typically 20 to 30% too narrow, by our tests."], "caution": "Some of these results are doubtful; see the notes after them.", "values": {"sites": {"Zn1": {"Vzz_1e21_V_per_m2": 1.92, "asymmetry": 0.47, "isotope": "67Zn", "quadrupole_coupling_size_MHz": 5.65, "highest_NQR_line_MHz": 1.63}, "Zn2": {"Vzz_1e21_V_per_m2": -3.0, "asymmetry": 0.62, "isotope": "67Zn", "quadrupole_coupling_size_MHz": 8.84, "highest_NQR_line_MHz": 2.49}, "V": {"Vzz_1e21_V_per_m2": -2.08, "asymmetry": 0.97, "Vzz_axis": "at 90° to its shortest bond (to O)", "isotope": "51V", "quadrupole_coupling_size_MHz": 2.61, "highest_NQR_line_MHz": 0.504}, "P1": {"Vzz_1e21_V_per_m2": -5.19, "asymmetry": 0.47}, "P2": {"Vzz_1e21_V_per_m2": -2.17, "asymmetry": 0.22}, "O1": {"Vzz_1e21_V_per_m2": 1.07, "asymmetry": 0.54, "isotope": "17O", "quadrupole_coupling_size_MHz": 0.663, "highest_NQR_line_MHz": 0.189}, "O2": {"Vzz_1e21_V_per_m2": 10.5, "asymmetry": 0.02, "isotope": "17O", "quadrupole_coupling_size_MHz": 6.47, "highest_NQR_line_MHz": 1.94}, "O3": {"Vzz_1e21_V_per_m2": 11.3, "asymmetry": 0.03, "isotope": "17O", "quadrupole_coupling_size_MHz": 7.0, "highest_NQR_line_MHz": 2.1}, "O4": {"Vzz_1e21_V_per_m2": 8.57, "asymmetry": 0.82, "isotope": "17O", "quadrupole_coupling_size_MHz": 5.31, "highest_NQR_line_MHz": 1.45}, "O5": {"Vzz_1e21_V_per_m2": 10.0, "asymmetry": 0.21, "isotope": "17O", "quadrupole_coupling_size_MHz": 6.2, "highest_NQR_line_MHz": 1.85}, "O6": {"Vzz_1e21_V_per_m2": -8.64, "asymmetry": 0.89, "isotope": "17O", "quadrupole_coupling_size_MHz": 5.35, "highest_NQR_line_MHz": 1.44}, "O7": {"Vzz_1e21_V_per_m2": 10.2, "asymmetry": 0.47, "isotope": "17O", "quadrupole_coupling_size_MHz": 6.29, "highest_NQR_line_MHz": 1.81}}}, "structure": {"cell": {"a": 12.156, "b": 12.318, "c": 9.282}, "sites": [["Zn", "4a", 0, 0, 0], ["Zn", "8c", 0, 0.119, 0.3936], ["V", "8b", 0.25, 0.25, 0.2121], ["P", "8c", 0, 0.1889, 0.7412], ["P", "8d", 0.1953, 0, 0.2383], ["O", "8b", 0.25, 0.25, 0.0437], ["O", "8c", 0, 0.1161, 0.8673], ["O", "8c", 0, 0.1416, 0.5935], ["O", "8d", 0.1109, 0, 0.3637], ["O", "8d", 0.1398, 0, 0.0939], ["O", "16e", 0.0985, 0.2274, 0.2623], ["O", "16e", 0.2318, 0.1027, 0.7586]], "relaxed_in": "r²SCAN", "starting_structure": "a calculated one from the Alexandria database"}, "ground_state": {"method": "r²SCAN", "program": "dft", "energy_above_hull_meV_per_atom": 48, "magnetic_order": "none"}, "notes_on_the_results": {"notes": ["By Löwdin's projections, V's d orbitals hold 3.15 electrons, and dxy + dx²−y² − (dxz + dyz)/2 − dz² is +0.18, with z along the axis of Vzz. These counts move charge from anions to cations, so they compare only between sites with like neighbours, and to about 0.03 electron. A positive imbalance makes Vzz more positive, but uneven p orbitals, which aren't counted, often outweigh it.", "Where the asymmetry is near 1, Vzz's sign and axis say little."]}, "run_times": {"this_property": ["r²SCAN single point with electric field gradients (27 atoms, 5×5×5 k-mesh): 18 s on 16 vCPUs (AMD EPYC).", "r²SCAN single point (27 atoms, 5×5×5 k-mesh): 18 s on 16 vCPUs (AMD EPYC).", "Together these used 9.6 vCPU-minutes."]}}